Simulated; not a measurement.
{"formula": "Ta5Ru6Ga", "space_group": "Immm", "property": "plasma frequency and Fermi velocity", "method": {"name": "r²SCAN", "program": "The DFT code and BoltzTraP2 26.3.1", "known_error": "In our tests on 28 metals, its plasma frequencies missed the measured ones by 13% in the median and were mostly too high, most of all in the magnets Fe and FeSn, at 1.7 and 2.6 times the measured."}, "notes": ["BoltzTraP2 interpolated the bands from 9786 irreducible k-points. The sums over the Fermi surface are at 300 K, without spin–orbit coupling. The plasma frequency is Drude's, unscreened. All electrons are taken to have one mean free path λ, which isn't calculated. Correlations that make electrons heavier are left out."], "structure": {"cell": {"a": 4.426, "b": 6.111, "c": 13.594}, "sites": [["Ta", "2a", 0, 0, 0], ["Ta", "4i", 0, 0, 0.3334], ["Ta", "4j", 0.5, 0, 0.1709], ["Ru", "4h", 0, 0.2502, 0.5], ["Ru", "8l", 0, 0.2509, 0.1581], ["Ga", "2d", 0.5, 0, 0.5]], "relaxed_in": "r²SCAN", "starting_structure": "a calculated one from the Alexandria database"}, "values": {"plasma_frequency_eV": 3.67, "rms_fermi_velocity_1e5_m_per_s": 3.21, "resistivity_times_mean_free_path_1e-16_ohm_m2": 13.0, "lowest_plasma_frequency_eV": 2.34, "highest_plasma_frequency_eV": 4.54, "resistivity_times_mean_free_path_along_best_axis_1e-16_ohm_m2": 8.99, "resistivity_times_mean_free_path_along_worst_axis_1e-16_ohm_m2": 28.9}, "ground_state": {"method": "r²SCAN", "program": "dft", "energy_above_hull_meV_per_atom": 74, "magnetic_order": "none"}, "notes_on_the_results": {"notes": ["The plasma frequency is 4.54 eV along b, 3.78 along a and 2.34 along c, with a root mean square of 3.67. On their own k-mesh, these sums have 0.77 states per eV and atom at the Fermi level.", "The resistivity times λ is 8.99 × 10⁻¹⁶ Ω m² along b, 11.9 along a and 28.9 along c, with a harmonic mean of 13.0."]}, "run_times": {"this_property": ["r²SCAN single point with band energies, 24 runs (12 atoms, 240 k-points): from 7 s (bands at 77 k-points) to 96 s (bands at 979 k-points) on 16 vCPUs, summing to 15 min.", "BoltzTraP2, band interpolation and Boltzmann transport, 4 runs (12 atoms): from 3 s (6 bands, 77 irreducible k-points) to 9 s (7 bands, 1,268 irreducible k-points) on 4 vCPUs (AMD EPYC), summing to 19 s.", "BoltzTraP2, band interpolation and Boltzmann transport, 2 runs (12 atoms, 7 bands): 40 s (3,480 irreducible k-points) and 5.9 min (9,786 irreducible k-points) on 32 vCPUs (Intel Xeon).", "Together these used 7.5 vCPU-hours."]}}